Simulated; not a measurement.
{"formula": "Ca3Zn2Ga2", "space_group": "Pbcm", "property": "orbital make-up of the electronic states", "method": {"name": "r²SCAN, with Löwdin's projections of the states", "program": "our DFT code", "known_error": "In our tests on 61 crystals, our DFT code and VASP agreed within 0.05 eV on a centre and 1 point on a share nine times in ten, but another choice of orbitals often changes a share by 10 to 60% of itself, and typically moves a centre by 0.1 eV, or by 0.3 for an early metal's d and 0.7 for a metal's p."}, "notes": ["Our DFT code projects the states on free atoms' orbitals, made orthogonal by Löwdin's method, and our own script averages over energy, so counts and shares are approximate.", "A shell's centre is the mean energy of the middle 80% of its filled states, over all its element's atoms, and its marks are the means around their 10% and 90% points. Its count includes its share of the bonds, so a formally empty shell has one too.", "In our tests against measurement (in arXiv:1505.05245 and arXiv:2007.11150), r²SCAN put the d states of Zn and Cd 1.6 to 3.2 eV too high.", "Energies are from the Fermi level, and states are counted down to −17 eV. A shell may have gaps between its marks, so its centre is a mean and needn't be a level. Weight in a distant band can pull a mark far out, and the centre too.", "Densities of states are of both spins, and are converged to about 5%, except beside narrow peaks and in dips. Those at the Fermi level are averaged over about 0.1 eV, so beside a steep edge they take in its tail.", "The rest of the states lies in shells that aren't named, such as most elements' outer s, or in no orbital, as between the atoms. Most metals' empty p shells aren't projected on, so their neighbours' counts and shares take in part of that weight.", "The empty d shell of Ca is projected on for the shares, and not for the counts.", "The d shell of Ca is wide enough to take in part of the neighbours' states, so its weight at the Fermi level can be too high."], "structure": {"cell": {"a": 5.821, "b": 8.178, "c": 13.766}, "sites": [["Ca", "4d", 0.1495, 0.2428, 0.25], ["Ca", "8e", 0.3756, 0.6151, 0.6059], ["Zn", "8e", 0.1222, 0.5352, 0.0895], ["Ga", "4c", 0.1357, 0.25, 0], ["Ga", "4d", 0.3366, 0.5945, 0.25]], "relaxed_in": "r²SCAN", "starting_structure": "a calculated one from the Alexandria database"}, "values": {"filled_shells": {"Zn 3d": {"electrons_per_atom": 10.0, "centre_eV": -7.52, "lower_mark_eV": -7.8, "upper_mark_eV": -7.3}, "Ga 4s": {"electrons_per_atom": 1.6, "centre_eV": -6.12, "lower_mark_eV": -8.2, "upper_mark_eV": -2.5}, "Ga 4p": {"electrons_per_atom": 3.6, "centre_eV": -1.8, "lower_mark_eV": -4.7, "upper_mark_eV": -0.3}}, "states_at_the_fermi_level_per_eV_per_atom": 0.36, "mean_states_per_eV_per_atom_in_ranges_from_the_fermi_level": {"−1.5 to 0 eV": 0.52, "−0.3 to 0 eV": 0.5, "0 to 0.3 eV": 0.47, "0 to 1.5 eV": 0.54}, "shares_at_the_fermi_level_percent": {"Ca 3d": 39, "Ga 4p": 33, "Ga 4s": 1, "Zn 3d": 1, "the rest": 26}, "states_at_the_fermi_level_per_eV_per_atom_of_its_element": {"Ca 3d": 0.33, "Zn 3d": 0.007, "Ga 4s": 0.018, "Ga 4p": 0.42}}, "ground_state": {"method": "r²SCAN", "program": "our DFT code", "energy_above_hull_meV_per_atom": 37, "magnetic_order": "none"}, "notes_on_the_results": {"notes": ["Within 1.5 eV of the Fermi level the density of states, per eV and atom and averaged over about 0.1 eV, is highest (0.66) at +1.05 eV. Within 1.5 eV of the Fermi level it is lowest (0.36) at the Fermi level."]}, "run_times": {"this_property": ["Our DFT code, r²SCAN single point with density of states, 2 runs (28 atoms, 90 k-points, 440-point k-mesh for the density of states): 80 s to 3.0 min each on 16 vCPUs.", "Of these, the runs added for the analysis of the shells (methods run: r²SCAN) used 21 vCPU-minutes.", "Of these, the runs added for the analysis of the Fermi level (methods run: r²SCAN) used 47 vCPU-minutes.", "A calculation may also rest on runs that weren't added for it."]}}